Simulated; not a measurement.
{"property": "hyperfine couplings of a paramagnetic defect, as ESR and ENDOR would see them", "host": "wurtzite GaN", "formula": "GaN", "defect": "Fe on a site of Ga next to P on a site of N", "symbol": "Fe_Ga–P_N", "charge": 1, "spin_S": "2", "method": "Every coupling is calculated by DFT, and not measured, in the plane-wave PAW program VASP 6.6.1 (a patched build), with the tensors as in Szász, Hornos, Marsman and Gali (Phys. Rev. B 88, 075202). Each is under its method's name: the screened hybrid HSE06; DD-PBE0, an unscreened hybrid with a share of 1/ε∞ = 0.184 of exact exchange (with ε∞ from r²SCAN in our DFT code); the meta-GGA r²SCAN; or the GGA PBEsol. With less exact exchange a trapped carrier tends to spread further. The cell has 156 sites, on r²SCAN's lattice from our DFT code, with the Γ point alone, a cutoff of 405 eV and the PAW files Fe_pv, Ga_d_GW, N and P_GW. The starting structure and the spin came from an earlier search over sites, shapes and spins, in r²SCAN and HSE06 in our DFT code. HSE06 relaxed it at that spin, aiming at forces under 0.05 eV/Å. Each method was then made self-consistent at that one structure and spin, from HSE06's orbitals. To show the one k-point's error, which is probably smaller in the hybrids, PBEsol was also run on a 2×2×2 Monkhorst–Pack mesh. The contact term includes VASP's perturbative term for the core's polarisation at Fe and N, which VASP finds with a GGA's potential in every method. It leaves out the frozen core's polarisation at Ga and P. No zero-field splitting is given, since this method can't give one for spins on heavier atoms or on separate anions. The calculation is scalar-relativistic, with no spin–orbit coupling, and so has no g shift and no orbital term. It has no vibrations either. Nuclear spins, moments and abundances are from EasySpin's table, after Stone (IAEA INDC(NDS)-0658 and 0650).", "lab_check": "For transition-metal guests' own nuclei, the method missed its check against 28 measured couplings: HSE06's median error in a coupling's size was 39%, with 8 within 30%. DD-PBE0's was 39%, r²SCAN's 51% and PBEsol's 48%. Even the 16 d³ and d⁵ ions of V to Fe, which have little orbital moment, were all too small in size in HSE06, by 30 to 57%. The 5 d⁷ and d⁸ ions of Co, Ni and Cu, whose orbital term is left out, were all too large, by 15 to 216%. For nuclei other than transition-metal guests' own, the method passed its check against 73 measured couplings of 45 centres: HSE06's median error in a coupling's size was 7%, with 65 within 30%. DD-PBE0's was 7%, r²SCAN's 10% and PBEsol's 19%. HSE06's median error in 16 measured quadrupole couplings' sizes was 8%, and 58 of 71 centres had the point group of their source's model. Signs weren't checked, and many of the measured values were read from abstracts or from others' tables. Another 8 measured centres have no finished calculation.", "known_error": "In tests in HSE06 on a few centres, the largest coupling of the atom with the most spin changed by up to 7% in a cell twice as large (5 centres, in SiC, AlN, Si₃N₄ and HfO₂), by up to 3% with a higher cutoff and finer grids (9 centres), and by under 1% when relaxed further (10). In the first two of those tests, weaker couplings changed by up to 11% and 6%. All of those were at the Γ point. For five more centres in smaller cells of InGaZnO₄, In₂O₃ and ZnO, three of them at a mean-value point, the higher cutoff and finer grids changed none by over 4%. In narrower gaps the spin reaches further, and the errors are larger: for Se⁺ in Si, in PBEsol, 512 sites on a mesh changed the nearest Si's coupling by about 20%, and a weaker one by over a factor of two. Each PAW file was tested on a few small radicals or free ions, against all-electron X2C in PySCF in the same functional, with the coupling's operator by our own code. Each isotope below has VASP's error in a for the worst test with s-like spin, and for the worst with pure p or d spin, whose a comes from polarisation alone, where there was such a test. Those errors are percentages of the all-electron HSE06 value, and a positive one lies on the side away from zero. With p or d spin, much of r²SCAN's and PBEsol's difference from HSE06 in a is this error in the core's treatment, so b and the atoms' spins compare the functionals more fairly. The field gradients weren't tested in that way. Quadrupole couplings of B, Zn, Ga, Ge and In may be somewhat off. Searching 61 defects again, with three times the random moves, found a lower state at 7 of their 183 stable charges (4%).", "definitions": "Couplings are for H = S·A·I, with the state's whole spin S, and include the sign of the isotope's magnetic moment. The isotropic part a is the contact term. The axial part b is half of the dipolar principal value of largest size, so an axial tensor has a + 2b along its axis and a − b across it. At g = 2, 28.0 MHz splits a line by 1 mT. Vzz is the electric field gradient's principal value of largest size, and η is |Vxx − Vyy|/|Vzz|. In the methods other than HSE06, b and Vzz are from the principal values whose axes lie nearest to HSE06's. An atom's spin is the net spin, in electrons, of all the space that is nearer to it than to any other atom, so a vacancy's is shared among its neighbours. The parts by angular momentum are those within its PAW sphere, which misses much of a diffuse orbital and can take in some of a neighbour's. Places are in Å from the defect's middle. They and the axes are in the Cartesian frame of the primitive cell below. A small v is a vacancy.", "notes": ["In HSE06 the opposed spins add to -0.26, with up to -0.21 on one atom. If that is a further unpaired electron, and not just polarisation, one determinant isn't a pure spin state, and these couplings lack the projection on to one, which can change them by a third or more.", "Spin lies in the d shell of Fe. Except in high-spin d⁵ and octahedral d³, the missing orbital term can change its couplings by up to a factor of three, or even their sign."], "structure_in_HSE06": {"in_words": "One P lies on a 4-fold site of N, with 1 Fe at 2.22 Å and 3 Ga at 2.26 Å. One Fe lies 0.43 Å from a 4-fold site of Ga, with 3 N at 1.91 Å and 1 P at 2.22 Å. Those two atoms are 2.22 Å apart.", "atoms_as_element_x_y_z_spin": ["P 0.00 0.00 1.11 -0.21", "Fe 0.00 0.00 -1.11 3.66", "N -1.64 -0.94 -1.34 0.13", "N 1.64 -0.95 -1.34 0.13", "N 0.00 1.89 -1.34 0.13", "Ga -1.82 -1.05 1.96 0.01", "Ga 0.00 2.10 1.96 0.01", "Ga 1.82 -1.05 1.96 0.01"]}, "spin_on_all_atoms_by_element": {"HSE06": {"Fe": 3.66, "Ga": 0.11, "N": 0.45, "P": -0.21}, "DD-PBE0": {"Fe": 3.53, "Ga": 0.12, "N": 0.52, "P": -0.17}, "r²SCAN": {"Fe": 3.39, "Ga": 0.14, "N": 0.59, "P": -0.12}, "PBEsol": {"Fe": 3.1, "Ga": 0.19, "N": 0.75, "P": -0.04}, "PBEsol on the mesh": {"Fe": 3.1, "Ga": 0.19, "N": 0.75, "P": -0.04}}, "isotopes": {"³¹P": {"I": "1/2", "γ/2π_MHz/T": 17.251, "natural_abundance_percent": 100.0, "tests_on_radicals": {"with s-like spin": {"all_electron_a_in_HSE06_MHz": 1159, "VASP's_error_percent": {"HSE06": 2, "r²SCAN": -4, "PBEsol": 3}}, "with pure p spin": {"all_electron_a_in_HSE06_MHz": 131, "VASP's_error_percent": {"HSE06": 14, "r²SCAN": -21, "PBEsol": 31}}, "VASP's_error_in_b_in_HSE06_percent": -1}}, "⁵⁷Fe": {"I": "1/2", "γ/2π_MHz/T": 1.379, "natural_abundance_percent": 2.119, "tests_on_radicals": {"with pure d spin": {"all_electron_a_in_HSE06_MHz": -40.0, "VASP's_error_percent": {"HSE06": -3, "r²SCAN": 23, "PBEsol": 2}}}}, "⁶⁹Ga": {"I": "3/2", "γ/2π_MHz/T": 10.248, "Q_barn": 0.171, "natural_abundance_percent": 60.108, "tests_on_radicals": {"with s-like spin": {"all_electron_a_in_HSE06_MHz": 1783, "VASP's_error_percent": {"HSE06": -1, "r²SCAN": -3, "PBEsol": 0}}, "with pure p spin": {"all_electron_a_in_HSE06_MHz": -310, "VASP's_error_percent": {"HSE06": 22, "r²SCAN": 31, "PBEsol": 5}}, "VASP's_error_in_b_in_HSE06_percent": -2}}, "¹⁴N": {"I": "1", "γ/2π_MHz/T": 3.078, "Q_barn": 0.02044, "natural_abundance_percent": 99.632, "tests_on_radicals": {"with s-like spin": {"all_electron_a_in_HSE06_MHz": 127, "VASP's_error_percent": {"HSE06": 2, "r²SCAN": 13, "PBEsol": 5}}, "with pure p spin": {"all_electron_a_in_HSE06_MHz": 26.2, "VASP's_error_percent": {"HSE06": 6, "r²SCAN": 67, "PBEsol": 22}}, "VASP's_error_in_b_in_HSE06_percent": 3}}}, "about_the_shells": "No symmetry was imposed on the runs. The approximate point group has those of the crystal's operations that keep the nearby atoms within 0.07 Å (0.2 Å in a flexible network, if its bonds match), and the main spins and their couplings within 15%, in HSE06 or on a mesh if one was run. Spins and tensors are averaged over it, since the supercell and its k-point often have less symmetry than the defect. Where they split like nuclei by more than that, the group found is too low. A shell is the nuclei of one element that lie about as far from the defect's middle and whose principal values match within about 5% of the largest, by symmetry or by chance. Its values are their mean, and its place, neighbours and axis are those of one of them. Only the defect's own atoms, those with the most spin and the most strongly coupled are given, and none that lies nearly as close to the defect's image in the next cell. The values are for one frozen structure, whose spin can be gathered on fewer atoms than ESR finds. A real centre that hops or tunnels between like distortions shows their average, and one on another of the host's sites may differ.", "approximate_point_group": "C3v", "shells": [{"nucleus": "³¹P", "count": 1, "role": "the defect's own", "place_Å": "0.00 0.00 1.11", "from_the_nearest_atom_with_the_most_spin_Å": 2.22, "neighbours": "1 Fe at 2.22 Å and 3 Ga at 2.26 Å", "spin_on_each_atom": {"HSE06": -0.208, "DD-PBE0": -0.168, "r²SCAN": -0.125, "PBEsol": -0.04, "PBEsol on the mesh": -0.042}, "spin_in_its_sphere_in_HSE06": {"s": -0.002, "p": -0.143, "d": 0.006}, "isotropic_a_MHz": {"HSE06": 3.7, "DD-PBE0": 0.95, "r²SCAN": -3.27, "PBEsol": -7.46, "PBEsol on the mesh": -7.68}, "axial_b_MHz": {"HSE06": -25.7, "DD-PBE0": -22.6, "r²SCAN": -19.5, "PBEsol": -15.7, "PBEsol on the mesh": -15.7}, "principal_values_in_HSE06_MHz": [-47.7, 29.4, 29.4], "axis_of_b_in_HSE06": "0.00 0.00 1.00"}, {"nucleus": "⁵⁷Fe", "count": 1, "role": "the defect's own and the one with the most spin in HSE06", "place_Å": "0.00 0.00 -1.11", "neighbours": "3 N at 1.91 Å and 1 P at 2.22 Å", "spin_on_each_atom": {"HSE06": 3.656, "DD-PBE0": 3.532, "r²SCAN": 3.394, "PBEsol": 3.099, "PBEsol on the mesh": 3.098}, "spin_in_its_sphere_in_HSE06": {"s": 0.024, "p": 0.062, "d": 3.505}, "isotropic_a_MHz": {"HSE06": -10.7, "DD-PBE0": -10.3, "r²SCAN": -6.45, "PBEsol": -8.87, "PBEsol on the mesh": -8.84}, "core's_part_of_a_in_HSE06_MHz": -30.0, "axial_b_MHz": {"HSE06": -3.02, "DD-PBE0": -3.17, "r²SCAN": -3.24, "PBEsol": -3.65, "PBEsol on the mesh": -3.68}, "principal_values_in_HSE06_MHz": [-16.8, -7.7, -7.7], "axis_of_b_in_HSE06": "0.00 0.00 1.00"}, {"nucleus": "⁶⁹Ga", "count": 6, "place_Å": "3.22 0.00 -0.68", "from_the_nearest_atom_with_the_most_spin_Å": 3.24, "neighbours": "4 N at 1.94 to 1.96 Å", "spin_on_each_atom": {"HSE06": 0.01, "DD-PBE0": 0.011, "r²SCAN": 0.012, "PBEsol": 0.015, "PBEsol on the mesh": 0.015}, "spin_in_its_sphere_in_HSE06": {"s": 0.002, "p": 0.006, "d": 0.004}, "isotropic_a_MHz": {"HSE06": 10.2, "DD-PBE0": 10.9, "r²SCAN": 11.9, "PBEsol": 15.4, "PBEsol on the mesh": 16.7}, "axial_b_MHz": {"HSE06": 1.48, "DD-PBE0": 1.55, "r²SCAN": 1.58, "PBEsol": 1.74, "PBEsol on the mesh": 1.72}, "principal_values_in_HSE06_MHz": [13.2, 9.12, 8.35], "axis_of_b_in_HSE06": "0.84 0.42 0.34", "quadrupole_coupling_eQVzz/h_MHz": {"HSE06": -6.03, "DD-PBE0": -6.02, "r²SCAN": -5.92, "PBEsol": -5.84, "PBEsol on the mesh": -5.87}, "η_in_HSE06": 0.82}, {"nucleus": "⁶⁹Ga", "count": 3, "place_Å": "1.82 -1.05 1.96", "from_the_nearest_atom_with_the_most_spin_Å": 3.71, "neighbours": "3 N at 1.92 to 1.93 Å and 1 P at 2.26 Å", "spin_on_each_atom": {"HSE06": 0.009, "DD-PBE0": 0.011, "r²SCAN": 0.015, "PBEsol": 0.019, "PBEsol on the mesh": 0.019}, "spin_in_its_sphere_in_HSE06": {"s": 0.002, "p": 0.008}, "isotropic_a_MHz": {"HSE06": 8.43, "DD-PBE0": 7.57, "r²SCAN": 7.7, "PBEsol": 6.11, "PBEsol on the mesh": 6.76}, "axial_b_MHz": {"HSE06": 1.21, "DD-PBE0": 1.46, "r²SCAN": 1.85, "PBEsol": 2.37, "PBEsol on the mesh": 2.34}, "principal_values_in_HSE06_MHz": [10.8, 7.35, 7.1], "axis_of_b_in_HSE06": "0.78 -0.45 0.44", "quadrupole_coupling_eQVzz/h_MHz": {"HSE06": 19.6, "DD-PBE0": 19.1, "r²SCAN": 17.4, "PBEsol": 17.9, "PBEsol on the mesh": 18.0}, "η_in_HSE06": 0.47}, {"nucleus": "⁶⁹Ga", "count": 3, "place_Å": "1.63 -0.94 -3.32", "from_the_nearest_atom_with_the_most_spin_Å": 2.91, "neighbours": "4 N at 1.92 to 1.98 Å", "spin_on_each_atom": {"HSE06": 0.003, "DD-PBE0": 0.004, "r²SCAN": 0.004, "PBEsol": 0.007, "PBEsol on the mesh": 0.007}, "spin_in_its_sphere_in_HSE06": {"s": 0.001, "d": 0.002}, "isotropic_a_MHz": {"HSE06": 7.07, "DD-PBE0": 7.06, "r²SCAN": 6.62, "PBEsol": 7.45, "PBEsol on the mesh": 6.98}, "axial_b_MHz": {"HSE06": 0.81, "DD-PBE0": 0.87, "r²SCAN": 0.86, "PBEsol": 1.09, "PBEsol on the mesh": 1.14}, "principal_values_in_HSE06_MHz": [8.68, 6.55, 5.98], "axis_of_b_in_HSE06": "-0.39 0.22 0.89", "quadrupole_coupling_eQVzz/h_MHz": {"HSE06": 15.8, "DD-PBE0": 15.8, "r²SCAN": 15.4, "PBEsol": 15.1, "PBEsol on the mesh": 15.2}, "η_in_HSE06": 0.71}, {"nucleus": "¹⁴N", "count": 3, "place_Å": "1.64 -0.95 -1.34", "from_the_nearest_atom_with_the_most_spin_Å": 1.91, "neighbours": "1 Fe at 1.91 Å and 3 Ga at 1.96 to 1.98 Å", "spin_on_each_atom": {"HSE06": 0.128, "DD-PBE0": 0.141, "r²SCAN": 0.153, "PBEsol": 0.172, "PBEsol on the mesh": 0.171}, "spin_in_its_sphere_in_HSE06": {"s": 0.006, "p": 0.074}, "isotropic_a_MHz": {"HSE06": 3.95, "DD-PBE0": 3.85, "r²SCAN": 5.36, "PBEsol": 3.26, "PBEsol on the mesh": 3.34}, "core's_part_of_a_in_HSE06_MHz": -1.46, "axial_b_MHz": {"HSE06": 0.84, "DD-PBE0": 0.85, "r²SCAN": 0.89, "PBEsol": 0.79, "PBEsol on the mesh": 0.78}, "principal_values_in_HSE06_MHz": [5.63, 3.52, 2.69], "axis_of_b_in_HSE06": "0.86 -0.50 0.11", "quadrupole_coupling_eQVzz/h_MHz": {"HSE06": 0.65, "DD-PBE0": 0.64, "r²SCAN": 0.61, "PBEsol": 0.63, "PBEsol on the mesh": 0.62}, "η_in_HSE06": 0.75}, {"nucleus": "⁶⁹Ga", "count": 1, "place_Å": "0.00 0.00 -5.86", "from_the_nearest_atom_with_the_most_spin_Å": 4.76, "neighbours": "4 N at 1.94 to 1.99 Å", "spin_on_each_atom": {"HSE06": 0.002, "DD-PBE0": 0.002, "r²SCAN": 0.002, "PBEsol": 0.001, "PBEsol on the mesh": 0.001}, "spin_in_its_sphere_in_HSE06": {"p": 0.002}, "isotropic_a_MHz": {"HSE06": 0.84, "DD-PBE0": 0.7, "r²SCAN": 0.91, "PBEsol": 0.75, "PBEsol on the mesh": 0.93}, "axial_b_MHz": {"HSE06": 0.48, "DD-PBE0": 0.44, "r²SCAN": 0.4, "PBEsol": 0.3, "PBEsol on the mesh": 0.29}, "principal_values_in_HSE06_MHz": [1.8, 0.36, 0.36], "axis_of_b_in_HSE06": "0.00 0.00 1.00", "quadrupole_coupling_eQVzz/h_MHz": {"HSE06": 11.5, "DD-PBE0": 11.4, "r²SCAN": 11.3, "PBEsol": 10.8, "PBEsol on the mesh": 11.0}, "η_in_HSE06": 0.0}, {"nucleus": "⁶⁹Ga", "count": 1, "place_Å": "0.00 0.00 4.47", "from_the_nearest_atom_with_the_most_spin_Å": 5.58, "neighbours": "4 N at 1.96 Å", "spin_on_each_atom": {"HSE06": 0.0, "DD-PBE0": 0.0, "r²SCAN": 0.0, "PBEsol": 0.0, "PBEsol on the mesh": 0.0}, "spin_in_its_sphere_in_HSE06": {"p": 0.001}, "isotropic_a_MHz": {"HSE06": -1.66, "DD-PBE0": -1.67, "r²SCAN": -1.6, "PBEsol": -1.79, "PBEsol on the mesh": -1.36}, "axial_b_MHz": {"HSE06": 0.07, "DD-PBE0": 0.08, "r²SCAN": 0.08, "PBEsol": 0.07, "PBEsol on the mesh": 0.07}, "principal_values_in_HSE06_MHz": [-1.73, -1.73, -1.51], "axis_of_b_in_HSE06": "0.00 0.00 1.00", "quadrupole_coupling_eQVzz/h_MHz": {"HSE06": 0.05, "DD-PBE0": 0.04, "r²SCAN": 0.17, "PBEsol": -0.04, "PBEsol on the mesh": 0.13}}], "agreement_between_methods": {"about": "Each is against HSE06. The overlap is 1 − Σ|s − s′|/Σ(|s| + |s′|) over all atoms, and is 1 where their spins are the same. The counts and the mean are over the shells above that have a principal value of 5 MHz or more in HSE06, and the mean is of the changes' sizes, in the principal value whose axis lies nearest to that of HSE06's largest.", "DD-PBE0": {"overlap_of_the_atoms'_spins": 0.97, "shells_with_the_same_sign_of_a": "6 of 6", "same_strongest_shell": true, "mean_change_in_the_largest_principal_value_percent": 3}, "r²SCAN": {"overlap_of_the_atoms'_spins": 0.94, "shells_with_the_same_sign_of_a": "5 of 6", "same_strongest_shell": true, "mean_change_in_the_largest_principal_value_percent": 14}, "PBEsol": {"overlap_of_the_atoms'_spins": 0.87, "shells_with_the_same_sign_of_a": "5 of 6", "same_strongest_shell": true, "mean_change_in_the_largest_principal_value_percent": 15}}, "host_crystal": {"space_group": "P6_3mc", "primitive_cell_Å": ["3.1839 0.0000 0.0000", "-1.5920 2.7574 0.0000", "0.0000 0.0000 5.1846"], "supercell_matrix": [[3, -1, 1], [-2, -3, 2], [1, -2, -2]], "nearest_image_Å": 12.6}, "run_times": ["a rough start in PBEsol or PBEsol+U, an HSE06 relaxation, and the couplings in HSE06 and then in the three other methods, and in PBEsol on a mesh, in VASP (156 atoms): 7,569 s on 32 vCPUs (Intel Xeon)."]}